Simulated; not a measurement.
{"formula": "YZnGa", "space_group": "P6_3/mmc", "property": "surface energy and work function", "of": {"face": "(1 0 -1 0)", "termination": "ZnGa, with 2 Y at 1.26 Å beneath it as cut"}, "method": {"name": "r²SCAN on a slab", "program": "dft", "known_error": "In our r²SCAN tests, work functions were 0.2 eV too low on average and up to 0.7 (37 faces of 16 crystals), and five elements' mean surface energies within 21% of measurement; compounds' are untested."}, "notes": ["The surface stress is rough: in our test on one face of a metal, it went from 0.8 to 1.9 N/m with the mesh and the thickness.", "The cut breaks 12.5 Y–Ga (3.11 Å), 12.5 Y–Zn (3.11 Å) and 12.5 Zn–Ga (2.51 Å) bonds per nm², for the two new faces together.", "The slab is bare and stoichiometric. A learned potential (PET-OMat) chose its cut and starting positions, from which r²SCAN relaxed it, with its middle held. A reconstruction may have been missed, and no other thickness was tried.", "The remaining notes are on the crystal's structure and ground state.", "A real form can lie above another if it is made at high pressure or temperature. DFT can also misrank two forms, as r²SCAN puts rutile above anatase, and hcp Co above bcc."], "caution": "Some of these results are doubtful; see the notes after them.", "values": {"surface_energy_J_per_m2": 1.72, "work_function_eV": 4.87, "tensile_surface_stress_averaged_over_directions_N_per_m": 2.2, "outer_atoms_move_out_from_slab_middle_A": {"Zn": 0.1, "Ga": 0.06}}, "structure": {"cell": {"a": 4.344, "c": 7.376}, "sites": [["Y", "2a", 0, 0, 0], ["Zn", "2c", "1/3", "2/3", 0.25], ["Ga", "2d", "1/3", "2/3", 0.75]], "relaxed_in": "r²SCAN", "starting_structure": "a calculated one from the Materials Project", "slab": {"atoms": 24, "thickness_A": 15.0, "surface_cell": {"a": 4.34, "b": 7.38, "gamma": 90.0}}}, "ground_state": {"method": "r²SCAN", "program": "dft", "energy_above_hull_meV_per_atom": 24, "magnetic_order": "none"}, "notes_on_the_results": {"notes": ["Relaxed in a learned potential, the crystal itself gains a little by distorting, which may have lowered this surface energy by up to 0.09 J/m².", "Another cut of this face gives 1.7 J/m².", "The remaining notes are on the crystal's structure and ground state.", "The crystal lies 24 meV per atom above another structure of this formula, one built by analogy with a form of ErZnGa, in space group P6_3mc."]}, "run_times": {"this_property": ["The learned potential PET-OMat, first guess at the structure, which DFT may not use (6 atoms): 7 s on 4 vCPUs (Intel Xeon).", "The learned potential PET-OMat, screening and relaxations of candidate slabs, 3 runs (at most 112 atoms): from 29 s (1 face) to 4.1 min (13 faces) on 16 vCPUs (AMD EPYC), summing to 5.6 min.", "r²SCAN relaxation in a fixed cell (30 atoms, 36 k-points, cell with vacuum, 5 steps): 5 s on one H100 GPU.", "r²SCAN relaxation in a fixed cell, 3 runs (cell with vacuum): from 11 s (12 atoms, 81 k-points, 8 steps) to 60 s (24 atoms, 45 k-points, 5 steps) on 16 vCPUs, summing to 1.7 min.", "r²SCAN single point, 5 runs: from 11 s (6 atoms, 1,521 k-points) to 2.6 min (6 atoms, 1,950 k-points) on 4 vCPUs, summing to 6.1 min.", "r²SCAN single point, 2 runs (24 atoms, 104 k-points, cell with vacuum): 47 to 59 s each on 16 vCPUs (Intel Xeon).", "Together these used 2.8 vCPU-hours and 5 s of an H100.", "These runs were for 4 cuts of its faces together."]}}